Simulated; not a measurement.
{"formula": "Y6CP2", "space_group": "P2_1/c", "property": "plasma frequency and Fermi velocity", "method": {"name": "r²SCAN", "program": "The DFT code and BoltzTraP2 26.3.1", "known_error": "In our tests on 28 metals, its plasma frequencies missed the measured ones by 13% in the median and were mostly too high, most of all in the magnets Fe and FeSn, at 1.7 and 2.6 times the measured."}, "notes": ["BoltzTraP2 interpolated the bands from 982 irreducible k-points. The sums over the Fermi surface are at 300 K, without spin–orbit coupling. The plasma frequency is Drude's, unscreened. All electrons are taken to have one mean free path λ, which isn't calculated. Correlations that make electrons heavier are left out.", "These are the figures of the magnetic order that is given, and can change much with that order.", "The remaining notes are on the crystal's structure and ground state.", "r²SCAN can give a metal moments that are too large, or that the real one lacks, and can choose the wrong order."], "values": {"plasma_frequency_eV": 1.27, "rms_fermi_velocity_1e5_m_per_s": 1.89, "resistivity_times_mean_free_path_1e-16_ohm_m2": 63.3, "lowest_plasma_frequency_eV": 1.2, "highest_plasma_frequency_eV": 1.39, "resistivity_times_mean_free_path_along_best_axis_1e-16_ohm_m2": 52.5, "resistivity_times_mean_free_path_along_worst_axis_1e-16_ohm_m2": 74.6, "spin_polarisation_of_current_percent": 59}, "structure": {"cell": {"a": 6.341, "b": 7.289, "c": 11.071, "beta": 122.25}, "sites": [["Y", "4e", 0.0979, 0.0349, 0.2442], ["Y", "4e", 0.2096, 0.6956, 0.0609], ["Y", "4e", 0.3806, 0.1727, 0.0584], ["C", "2a", 0, 0, 0], ["P", "4e", 0.3213, 0.1225, 0.7591]], "relaxed_in": "r²SCAN", "starting_structure": "a calculated one from the Alexandria database"}, "ground_state": {"method": "r²SCAN", "program": "dft", "energy_above_hull_meV_per_atom": 38, "magnetic_order": "ferromagnetic", "kind_of_order_is_decided_in_this_method": false}, "notes_on_the_results": {"notes": ["The plasma frequency is 1.39 eV at 13° from a, 1.22 at 13° from the normal to the ab plane and 1.20 along b, with a root mean square of 1.27.", "The resistivity times λ is 52.5 × 10⁻¹⁶ Ω m² at 3° from a, 67.0 along b and 74.6 at 3° from the normal to the ab plane, with a harmonic mean of 63.3.", "The mean plasma frequency is 1.14 eV for the majority spin and 0.57 eV for the minority spin, which add in squares. In these sums the two spins have 0.30 and 0.11 states per eV and atom, with root-mean-square velocities of 1.98 and 1.64 × 10⁵ m/s. With one relaxation time, the current's spin polarisation is 59%, in favour of the majority spin."]}, "run_times": {"this_property": ["r²SCAN single point with band energies, 8 runs (18 atoms, 224 k-points, spin-polarised): from 86 s (bands at 57 k-points) to 3.1 min (bands at 491 k-points) on 16 vCPUs (Intel Xeon), summing to 18 min.", "BoltzTraP2, band interpolation and Boltzmann transport, 4 runs (18 atoms, 16 bands): from 4 s (57 irreducible k-points) to 6 s (982 irreducible k-points) on 4 vCPUs (AMD EPYC), summing to 18 s.", "Together these used 4.7 vCPU-hours."]}}